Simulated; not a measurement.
{"formula": "V3W", "space_group": "P4/mmm", "property": "plasma frequency and Fermi velocity", "method": {"name": "r²SCAN", "program": "The DFT code and BoltzTraP2 26.3.1", "known_error": "In our tests on 28 metals, its plasma frequencies missed the measured ones by 13% in the median and were mostly too high, most of all in the magnets Fe and FeSn, at 1.7 and 2.6 times the measured."}, "notes": ["BoltzTraP2 interpolated the bands from 5532 irreducible k-points. The sums over the Fermi surface are at 300 K, without spin–orbit coupling. The plasma frequency is Drude's, unscreened. All electrons are taken to have one mean free path λ, which isn't calculated. Correlations that make electrons heavier are left out.", "These are the figures of the magnetic order that is given, and can change much with that order.", "The remaining notes are on the crystal's structure and ground state.", "r²SCAN can give a metal moments that are too large, or that the real one lacks, and can choose the wrong order."], "values": {"plasma_frequency_eV": 5.65, "rms_fermi_velocity_1e5_m_per_s": 3.73, "resistivity_times_mean_free_path_1e-16_ohm_m2": 6.53, "lowest_plasma_frequency_eV": 5.15, "highest_plasma_frequency_eV": 6.54, "resistivity_times_mean_free_path_along_best_axis_1e-16_ohm_m2": 4.85, "resistivity_times_mean_free_path_along_worst_axis_1e-16_ohm_m2": 7.9}, "structure": {"cell": {"a": 4.291, "c": 3.035}, "sites": [["V", "1a", 0, 0, 0], ["V", "2e", 0, 0.5, 0.5], ["W", "1c", 0.5, 0.5, 0]], "relaxed_in": "r²SCAN", "starting_structure": "a calculated one from the Alexandria database"}, "ground_state": {"method": "r²SCAN", "program": "dft", "energy_above_hull_meV_per_atom": 7, "magnetic_order": "antiferromagnetic"}, "notes_on_the_results": {"notes": ["The plasma frequency is 5.15 eV in the ab plane and 6.54 along c, with a root mean square of 5.65. On their own k-mesh, these sums have 1.23 states per eV and atom at the Fermi level.", "The resistivity times λ is 7.90 × 10⁻¹⁶ Ω m² in the ab plane and 4.85 along c, with a harmonic mean of 6.53.", "The remaining notes are on the crystal's structure and ground state.", "Another structure of this formula, one built by analogy with a form of V₃Mo, in space group Fm-3m, lies 6 meV per atom below the crystal."]}, "run_times": {"this_property": ["r²SCAN single point with band energies, 17 runs (8 atoms, 2,016 k-points, spin-polarised): from 17 s to 67 s (both of those: bands at 320 k-points) on 16 vCPUs, summing to 9.8 min.", "BoltzTraP2, band interpolation and Boltzmann transport, 4 runs (8 atoms, 18 bands): from 11 s (324 irreducible k-points) to 35 s (2,120 irreducible k-points) on 4 vCPUs, summing to 80 s.", "BoltzTraP2, band interpolation and Boltzmann transport (8 atoms, 18 bands, 5,532 irreducible k-points): 3.2 min on 32 vCPUs (AMD EPYC).", "Together these used 4.4 vCPU-hours."]}}